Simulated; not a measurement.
{"fragment": "Ir(CH2CHCH2)2(CH2CHCH)", "formula": "IrC9H14", "face": "Ir(111)", "about": "Part of a network of reactions for the thermal atomic layer deposition of Ir on itself. The slab was cut from the crystal at rev-vdW-DF2's lattice (a = 3.859 Å), and is 11.1 Å thick, with its lowest 67% of atoms held. In rev-vdW-DF2's tests of this slab with Cl, CO and an adatom, a finer k-mesh than the energies' moved an energy of adsorption by up to 0.02 eV (1.0%), a wider cell (where the site was the same) by 0.05 eV (2.3%), and more held layers by 0.06 eV (2.9%), where the percentages are of those energies' mean size.", "method": "Plane-wave PAW DFT. rev-vdW-DF2 made the structures and vibrations, from starts that learned potentials proposed, and r²SCAN+rVV10, optB88-vdW and RPBE are single points on those structures. optB88-vdW is close kin to rev-vdW-DF2, so their agreement shows little, and RPBE has no dispersion, so it binds large fragments too weakly. A star marks what is adsorbed. Each fragment is alone in its cell on a clean face, where a film that grows is crowded and rough. Energies are electronic, with no zero-point energy unless they say so. The slab is Ir150, with its lowest 100 atoms held, in a cell of 1.61 nm² by 30 Å, with a dipole correction. Its k-mesh is 2×2 shifted for structures and 3×3 shifted for energies, which are extrapolated from a Gaussian smearing of 0.2 eV. Each energy had a search for lower electronic states. rev-vdW-DF2's also tested for a magnet, and the other methods have spin only where it found one. Free molecules and solids were relaxed in rev-vdW-DF2 too, in cells and meshes of their own, and each method has one cutoff for them and the slab. Atoms count as bonded within 1.22 times the sum of their covalent radii plus 0.1 Å, and hollows of different stacking aren't told apart. Wavenumbers are with the slab held still, so by the reduced mass the stretch of a bond to one of its atoms is too low, by up to about half where that atom is much the lighter.", "search": "The learned potential PET-MAD relaxed 112 starts, which were made by docking it at random sites. It then tried 96 changes to the lowest. Another learned potential relaxed 144 more starts. DFT relaxed 4 of the proposed structures.", "known_errors": ["Against 9 binding energies of H, O and small molecules on Ru, Rh and Ir, derived from measurements, the mean absolute error was 0.33 eV (29% of the mean size) in rev-vdW-DF2, 0.49 (43%) in r²SCAN+rVV10, 0.33 (29%) in optB88-vdW and 0.29 (25%) in RPBE. In rev-vdW-DF2, all of them were too strong. RPBE's error is mostly that of NH₃ and two alkanes, which it binds too weakly or not at all. In rev-vdW-DF2, 7 differences between them of over 0.2 eV (0.61 on average) were 25% off, and 100% had the right sign. So rev-vdW-DF2 missed our pass mark (0.2 eV and 25%, with differences under 50% off and 85% right in sign). Trends between faces are barely tested. No measured case had a halogen, a precursor or a large ligand, or was on Mo or a compound.", "In all 26 whole reactions that were checked against tabulated enthalpies (of metal halides, carbonyls and RuO₄), all four methods put the way from the gaseous precursor to the film too far uphill, by a mean 1.6 to 1.9 eV a molecule (47% to 57% of the mean size). Their spread doesn't show this error, and how it's shared among the steps is unknown.", "A random 75 early fragments were searched again, about three times as hard and from another seed. In rev-vdW-DF2 that found a state over 0.1 eV lower (3% of a mean formation energy) in 6 of them, by at most 0.8 eV. The larger ones among them had had about 50 to 65 starts on PET-MAD, where later ones have 112."], "first_starts_that_became_something_else_on_PET-MAD": {"Ir(CH2CHCH2)2(CH2CHC)* + H*": 7, "IrH(CH2CHCH2)(CH2CCH2)(CH2CHCH)*": 2, "Ir(CH2CHCH2)(CH2CHCH)* + CH2CHCH2*": 2, "Ir(CH2CHCH2)(CH2CCH2)(CH2CHCH)* + H*": 1, "others": 5}, "formation_energy_eV": {"reaction": "Ir(solid) + 9 CH4(g) → Ir(CH2CHCH2)2(CH2CHCH)* + 11 H2(g)", "rev-vdW-DF2": 7.14, "r²SCAN+rVV10": 7.62, "optB88-vdW": 7.18, "RPBE": 10.79, "range": "3.65 eV, 45% of their mean size (0.48 eV without RPBE)", "signs": "agree"}, "in_rev-vdW-DF2": {"bonded": "Ir to 3 Ir; C to 1 Ir (×5)", "bonds_to_the_slab_Å": {"Ir1–Ir(s)": [2.58, 2.67, 2.75], "C7–Ir(s)": [2.16], "C10–Ir(s)": [2.18], "C18–Ir(s)": [2.07], "C20–Ir(s)": [2.21], "C22–Ir(s)": [2.13]}, "own_bonds_Å": {"Ir1–C2": 2.17, "Ir1–C5": 2.18, "C2–C5": 1.43, "C5–C7": 1.49, "Ir1–C13": 2.13, "C10–C13": 1.49, "Ir1–C15": 2.17, "C13–C15": 1.42, "Ir1–C18": 2.2, "C18–C20": 1.47, "C20–C22": 1.49}, "bader_charge_e": -0.17, "bader_charges_e": {"Ir1": 0.43, "C2": -0.1, "C5": -0.06, "C7": -0.1, "C10": -0.1, "C13": -0.07, "C15": -0.12, "C18": -0.23, "C20": -0.08, "C22": -0.11}, "work_function_eV": {"clean": 5.75, "with_it": 4.7}, "d_band_centre_of_the_bonded_atoms_when_clean_eV": -2.13, "largest_move_of_a_slab_atom_Å": 0.27, "wavenumbers_cm-1": "60 77 113 145 146 181 191 204 206 221 266 274 358 390 397 409 420 438 456 467 511 523 545 601 691 694 712 758 810 831 857 885 897 901 935 940 948 959 1005 1012 1023 1049 1053 1068 1090 1134 1166 1186 1194 1201 1298 1345 1354 1355 1387 1403 1444 1463 2752 2928 2946 2952 2964 2967 2969 2989 3005 3011 3022 3024 3085 3099", "poses_and_their_eV_above_it_on_the_structures_mesh": [["Ir to 3 Ir; C to 1 Ir (×5)", 0.0], ["Ir to 3 Ir; C to 1 Ir (×4)", 0.12], ["Ir to 3 Ir; C to 1 Ir (×4)", 0.23], ["Ir to 3 Ir; C to 1 Ir (×3); C to 2 Ir", 0.28]], "structure_Å": "Ir1 0.00 0.00 2.20; C2 1.11 0.45 4.00; H3 0.44 0.64 4.84; H4 1.91 -0.25 4.22; C5 1.34 1.49 3.05; H6 0.75 2.41 3.12; C7 2.61 1.64 2.30; H8 3.03 2.64 2.48; H9 3.36 0.89 2.59; C10 -2.57 -1.18 2.27; H11 -3.62 -0.79 2.24; H12 -2.62 -2.26 2.48; C13 -1.77 -0.46 3.29; H14 -1.53 -1.00 4.21; C15 -1.63 0.96 3.26; H16 -1.34 1.49 4.17; H17 -2.23 1.55 2.56; C18 1.64 -1.43 1.94; H19 2.58 -1.01 2.34; C20 1.54 -2.88 2.13; H21 2.27 -3.34 2.82; C22 0.17 -3.47 2.12; H23 0.16 -4.51 2.48; H24 -0.57 -2.87 2.68; Ir(s) -0.36 1.49 0.01; Ir(s) 1.09 -0.88 0.03; Ir(s) -1.74 -0.92 0.27; Ir(s) 2.43 1.51 0.15; Ir(s) 2.37 -3.29 0.12; Ir(s) -0.36 -3.33 0.07"}, "run_times": ["a search for a fragment's poses with the learned potential PET-MAD (174 atoms): 2,758 s on 16 vCPUs (AMD EPYC).", "relaxations with a learned potential, and not DFT (174 atoms): 37 s on one shared H100.", "rev-vdW-DF2 relaxation of a slab, 5 runs (150 to 174 atoms): 177 to 1,042 s each on 16 vCPUs (AMD EPYC).", "a run of the DFT code that needed more memory, 2 runs (150 to 174 atoms): 260 to 344 s each on 16 vCPUs (AMD EPYC).", "rev-vdW-DF2 single point on a slab, with a search for lower electronic states, 2 runs (150 to 174 atoms): 962 to 1,310 s each on 32 vCPUs (AMD EPYC).", "r²SCAN+rVV10 single point on a slab, with a search for lower electronic states, 2 runs (150 to 174 atoms): 475 to 916 s each on 16 vCPUs (AMD EPYC).", "optB88-vdW single point on a slab, with a search for lower electronic states, 2 runs (150 to 174 atoms): 189 to 362 s each on 16 vCPUs (AMD EPYC).", "RPBE single point on a slab, with a search for lower electronic states, 2 runs (150 to 174 atoms): 123 to 299 s each on 16 vCPUs (AMD EPYC).", "rev-vdW-DF2 single point on a slab, with a search for lower electronic states (150 atoms): 111 s on 16 vCPUs (AMD EPYC).", "rev-vdW-DF2 force constants of an adsorbate by finite differences in the DFT code, 4 runs (174 atoms): 2,598 to 3,510 s each on 16 vCPUs (AMD EPYC)."]}